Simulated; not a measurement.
{"material": "GaN with Gd on 16.7% of the cation sites, as a (0001) film at +3% biaxial strain", "series": ["GaN with 8 X on cation sites, in a cell of 48 formula units, as a film at +3% strain: the element X changes", "GaN with n Gd on cation sites, in a cell of 48 formula units, as a film at +3% strain: the number n changes", "GaN with 8 Gd on cation sites, in a cell of 48 formula units, as a film: the strain changes"], "method": "Plane-wave PAW DFT in our DFT code, with static nuclei, in a neutral periodic cell of 48 formula units, Ga40Gd8N48. Structures were searched with the learned potential PET-MAD, which also proposed the steps, and relaxed on r²SCAN+rVV10's forces at the k-point (¼, ¼, ¼). Values in r²SCAN, PBEsol and LDA are each relaxed again in that functional, on its own lattice, and HSE06's are single points on the r²SCAN+rVV10 structures. Energies, gaps and charges are taken on four k-points that include Γ, after a search for lower electronic states, which also tries spin in the main method, and in the others if the gap is narrow. A gap is between the last filled and the first empty level there, a defect's included. The smooth cutoff is centred at 570 eV, or 510 eV in HSE06. The film is a bulk cell with no surfaces, whose plane is held at this strain from the same composition's stress-free wurtzite phase (positive is tensile). Its height is free. The cations are in one fixed quasi-random arrangement. The 4f shell of Gd is held in the core. VASP 6.6.1 repeated the r²SCAN+rVV10 points at (¼, ¼, ¼) and 600 eV. Coordinations are Hoppe's effective ones, with their weighted bond lengths. The dopants' and vacancies' sites aren't searched again in the reversed state, so it can differ in energy. Uniform reversal is a climbing elastic band on which the columns of atoms along c are held in step. The atoms are otherwise free. A barrier is its top over the starting state. That top wasn't tested for a second unstable direction, so a lower way may lie beside it. The polarisation is half the charge that a reversal moves along c, by Berry phases. Those phases, and the images' and the reversed state's energies, are at (¼, ¼, ¼). The steepest slope is the field along c at which the band's own path would run downhill throughout. Nothing is relaxed in a field, so it only estimates the intrinsic coercive field. Real films switch by nuclei and moving walls, at lower fields. The free path holds no atoms, and its barrier depends on the cell's size. It was searched with PET-MAD, on which its way between the saddles rests. The other methods have only the saddle that is highest in the main one.", "known_errors": ["The checks against measurements give mean differences, for r²SCAN+rVV10 unless another method is named. Our marks were set beforehand. A value's is in brackets, and changes between compositions or stresses have to be within 50% of their size, with 80% going the right way.", "The polarisation, against the remanent one of AlScN, AlBN, AlYN, AlGdN, GaScN and ZnMgO films: 7% off on 15 values (mark 10%); the changes are 37% off; 6 of 6 go the right way. This met our marks.", "The steepest slope of a uniform reversal's energy against its polarisation, in stress-free cells, against alloy films' coercive fields: 4.0 times as large on 9 values (mark 50%). This missed our marks. In clamped AlScN it's 6 times. Films switch by nuclei and moving walls.", "That slope's relative changes, against those of coercive fields: the changes are 39% off; 12 of 14 go the right way. This met our marks.", "Barriers have no measured values. Other dopants weren't checked, nor the effects of vacancies.", "VASP's r²SCAN+rVV10 differs by 1% on 6 barriers (of 228 meV per formula unit on average).", "In undoped crystals, on 24 barriers (of 409 meV per formula unit on average), the differences from the RPA are 3% for r²SCAN+rVV10, 4% for r²SCAN, 8% for PBEsol, 4% for LDA and 2% for HSE06.", "The free path is searched twice, the second time harder, and the lower sound one is kept. ", "Our DFT code warns that the Berry phases' mesh is coarse, but 2×2×4 k-points changed 7 polarisations by 0.2% at most.", "Another quasi-random arrangement of the dopants changed 12 uniform barriers by 4% on average, and 19 meV per formula unit at most."], "starting_state": {"r²SCAN+rVV10": {"a_A": 3.389, "c_A": 5.147, "c_over_a": 1.519, "mean_u": 0.3919, "least_and_most_buckling_of_a_column_A": [0.18, 0.65], "volume_per_cation_site_A3": 25.59, "by_element": {"Ga": {"coordination": 3.9, "bond_A": 1.985, "bader_charge_e": 1.62}, "Gd": {"coordination": 4.1, "bond_A": 2.28, "bader_charge_e": 1.93}, "N": {"coordination": 3.7, "bond_A": 2.005, "bader_charge_e": -1.67}}, "mean_stress_in_the_plane_GPa": 9.0}, "gap_eV": {"r²SCAN+rVV10": 1.84, "HSE06": 2.65}}, "uniform_reversal": {"by the layered hexagonal structure": {"motion": "Each buckled layer flattens, and buckles the other way.", "barrier_meV_per_formula_unit": {"r²SCAN+rVV10": 337.5, "r²SCAN": 340.2, "PBEsol": 312.7, "LDA": 326.2, "HSE06": 347.0, "r²SCAN+rVV10 in VASP": 338.6}, "polarisation_uC_per_cm2": {"r²SCAN+rVV10": 108.0, "r²SCAN": 108.0, "PBEsol": 107.7, "LDA": 109.4}, "steepest_slope_as_a_field_there_and_back_MV_per_cm": {"r²SCAN+rVV10": [29.0, 29.1], "r²SCAN": [29.3, 29.4], "PBEsol": [26.8, 26.9], "LDA": [28.3, 28.4]}, "reversed_state's_energy_meV_per_formula_unit": {"r²SCAN+rVV10": 1.4, "r²SCAN": 1.2, "PBEsol": 1.0, "LDA": 1.3}, "r²SCAN+rVV10": {"anions'_mean_travel_against_the_cations_A": 1.112, "effective_charge_of_an_anion_over_that_travel_e": -3.1, "images": {"charge_switched_uC_per_cm2": [0.0, 6.3, 18.3, 36.2, 57.8, 82.3, 108.3, 133.8, 158.2, 179.7, 197.5, 209.7, 216.0], "energy_meV_per_formula_unit": [0.0, 12.9, 56.0, 134.4, 229.9, 308.1, 337.9, 309.2, 231.9, 136.7, 58.2, 14.4, 1.4], "largest_force_left_eV_per_A": 0.06}}, "top": {"r²SCAN+rVV10": {"a_A": 3.389, "c_A": 4.884, "c_over_a": 1.441, "mean_u": 0.5002, "least_and_most_buckling_of_a_column_A": [-0.02, 0.01], "volume_per_cation_site_A3": 24.29, "by_element": {"Ga": {"coordination": 3.4, "bond_A": 1.932, "bader_charge_e": 1.66}, "Gd": {"coordination": 4.5, "bond_A": 2.256, "bader_charge_e": 1.91}, "N": {"coordination": 3.1, "bond_A": 1.951, "bader_charge_e": -1.7}}, "mean_stress_in_the_plane_GPa": -3.4}, "gap_eV": {"r²SCAN+rVV10": 1.61, "HSE06": 2.37}}}}, "lowest_free_path_found": {"search": "PET-MAD relaxed 10 paths, towards 1 reversed state. The one that was kept, by its r²SCAN+rVV10 top, began as the route by the layered hexagonal structure, taken by single columns. It has 17 high summits in PET-MAD, of which r²SCAN+rVV10 refined 2.", "barrier_meV_per_formula_unit": {"r²SCAN+rVV10": 75.6, "r²SCAN": 71.9, "PBEsol": 71.3, "LDA": 75.8, "HSE06": 71.1, "r²SCAN+rVV10 in VASP": 76.2}, "r²SCAN+rVV10": {"barrier_eV_per_cell": 3.63, "barrier_over_the_lowest_uniform_one": 0.22, "columns_at_the_top": {"under a fifth of the way": 15, "on their way": 1, "over four fifths of the way": 8}}, "top": {"r²SCAN+rVV10": {"a_A": 3.389, "c_A": 5.187, "c_over_a": 1.53, "mean_u": 0.4614, "least_and_most_buckling_of_a_column_A": [-0.64, 0.67], "volume_per_cation_site_A3": 25.79, "by_element": {"Ga": {"coordination": 3.9, "bond_A": 1.977, "bader_charge_e": 1.63}, "Gd": {"coordination": 4.2, "bond_A": 2.289, "bader_charge_e": 1.94}, "N": {"coordination": 3.6, "bond_A": 1.996, "bader_charge_e": -1.68}}, "mean_stress_in_the_plane_GPa": 7.3}, "gap_eV": {"r²SCAN+rVV10": 1.69, "HSE06": 2.49}}}, "changes": {"from": "GaN with Gd on 16.7% of the cation sites, as a (0001) film at 0% biaxial strain", "the barrier to uniform reversal by the layered hexagonal structure, in meV per formula unit": {"r²SCAN+rVV10": -121.8, "r²SCAN": -109.9, "PBEsol": -119.7, "LDA": -129.2, "HSE06": -111.5, "r²SCAN+rVV10 in VASP": -124.4, "methods_agree_on_the_sign": "yes"}, "the barrier on the lowest free path found, in meV per formula unit": {"r²SCAN+rVV10": -18.1, "r²SCAN": -16.0, "PBEsol": -16.8, "LDA": -18.8, "HSE06": -14.1, "r²SCAN+rVV10 in VASP": -18.0, "methods_agree_on_the_sign": "yes"}, "the polarisation that reverses by the layered hexagonal structure, in μC/cm²": {"r²SCAN+rVV10": -12.9, "r²SCAN": -12.3, "PBEsol": -12.9, "LDA": -13.6, "methods_agree_on_the_sign": "yes"}}, "r²SCAN+rVV10_structure_at_the_top_by_the_layered_hexagonal_structure": {"cell_A": [[10.167, 0.0, 0.0], [0.0, 11.739, 0.0], [0.0, 0.0, 9.768]], "fractional_positions": {"Ga": "0.9999 0.0026 0.9695; 0.1613 0.2461 0.9691; 0.9983 0.1628 0.2216; 0.1646 0.4095 0.2080; 0.9928 0.9998 0.4766; 0.1541 0.2473 0.4752; 0.9942 0.1673 0.7254; 0.1576 0.4065 0.7326; 0.0047 0.5015 0.9626; 0.1588 0.7573 0.9678; 0.0087 0.6752 0.2192; 0.1617 0.9271 0.2075; 0.9948 0.5015 0.4844; 0.1562 0.7540 0.4741; 0.9962 0.6680 0.7281; 0.1562 0.9243 0.7354; 0.3290 0.0014 0.9696; 0.5000 0.2487 0.9780; 0.3273 0.1709 0.2117; 0.4984 0.3996 0.2182; 0.5043 0.2453 0.4698; 0.3281 0.1621 0.7337; 0.3312 0.4923 0.9704; 0.4999 0.7508 0.9634; 0.4970 0.9304 0.2223; 0.5059 0.7534 0.4830; 0.5057 0.9217 0.7227; 0.8341 0.2558 0.9685; 0.6683 0.1611 0.2346; 0.6738 0.9971 0.4753; 0.8338 0.2487 0.4799; 0.6709 0.1614 0.7131; 0.8394 0.4201 0.7252; 0.6689 0.5013 0.9732; 0.8420 0.7470 0.9718; 0.8428 0.9198 0.2320; 0.6718 0.4999 0.4749; 0.8395 0.7505 0.4778; 0.6804 0.6737 0.7254; 0.8387 0.9155 0.7165", "Gd": "0.3282 0.0039 0.4745; 0.5115 0.4054 0.7284; 0.3267 0.6663 0.2152; 0.3245 0.4850 0.4671; 0.3286 0.6723 0.7253; 0.6713 0.0008 0.9731; 0.8425 0.4151 0.2245; 0.6686 0.6740 0.2241", "N": "0.0005 0.0054 0.2181; 0.1575 0.2462 0.2030; 0.9976 0.1613 0.4849; 0.1338 0.4020 0.4719; 0.9942 0.0049 0.7283; 0.1625 0.2428 0.7414; 0.9912 0.1674 0.9626; 0.1652 0.4131 0.9692; 0.0274 0.5176 0.2167; 0.1527 0.7698 0.1958; 0.0031 0.6628 0.4872; 0.1426 0.9101 0.4719; 0.0025 0.5000 0.7306; 0.1441 0.7655 0.7464; 0.9992 0.6635 0.9602; 0.1651 0.9256 0.9713; 0.3294 0.0070 0.2199; 0.5008 0.2373 0.2215; 0.3274 0.1935 0.4678; 0.5244 0.4052 0.4748; 0.3274 0.9976 0.7242; 0.4994 0.2197 0.7251; 0.3330 0.1668 0.9774; 0.4979 0.4144 0.9709; 0.3338 0.4715 0.2218; 0.4948 0.7759 0.2193; 0.3289 0.6836 0.4736; 0.5183 0.9129 0.4861; 0.3161 0.4847 0.7162; 0.5229 0.7591 0.7272; 0.3335 0.6605 0.9703; 0.4807 0.9113 0.9592; 0.6693 0.9983 0.2262; 0.8341 0.2304 0.2418; 0.6673 0.1612 0.4750; 0.8328 0.4191 0.4778; 0.6766 0.9991 0.7225; 0.8302 0.2545 0.7069; 0.6703 0.1878 0.9729; 0.8403 0.4180 0.9716; 0.6466 0.4888 0.2051; 0.8572 0.7603 0.2459; 0.6677 0.6634 0.4773; 0.8341 0.9170 0.4712; 0.6906 0.5143 0.7427; 0.8388 0.7546 0.7038; 0.6721 0.6725 0.9718; 0.8551 0.9037 0.9776"}}, "run_times": ["one route's r²SCAN+rVV10 relaxations and elastic bands in our DFT code, with starts and steps from PET-MAD (96 atoms): 1,725 s on 8 vCPUs (Intel Xeon).", "a search for paths with PET-MAD, and its r²SCAN+rVV10 saddles in our DFT code, 2 runs (96 atoms): 3,549 to 4,789 s each on 16 vCPUs (AMD EPYC, Intel Xeon).", "r²SCAN+rVV10 single points in our DFT code, with a search for lower electronic states and Bader charges (96 atoms): 1,107 s on 8 vCPUs (Intel Xeon).", "the phases, bands and saddle relaxed again in r²SCAN, in our DFT code, with steps from PET-MAD (96 atoms): 1,032 s on 8 vCPUs (AMD EPYC).", "r²SCAN single points in our DFT code, with a search for lower electronic states (96 atoms): 383 s on 8 vCPUs (Intel Xeon).", "the phases, bands and saddle relaxed again in PBEsol, in our DFT code, with steps from PET-MAD (96 atoms): 1,113 s on 8 vCPUs (Intel Xeon).", "PBEsol single points in our DFT code, with a search for lower electronic states (96 atoms): 176 s on 8 vCPUs (AMD EPYC).", "the phases, bands and saddle relaxed again in LDA, in our DFT code, with steps from PET-MAD (96 atoms): 794 s on 8 vCPUs (Intel Xeon).", "LDA single points in our DFT code, with a search for lower electronic states (96 atoms): 384 s on 8 vCPUs (Intel Xeon).", "HSE06 single points in our DFT code, with a search for lower electronic states (96 atoms): 33 s on one H100.", "r²SCAN+rVV10 single points in our DFT code, with a search for lower electronic states and Berry phases (96 atoms): 811 s on 8 vCPUs (Intel Xeon).", "r²SCAN single points in our DFT code, with a search for lower electronic states and Berry phases (96 atoms): 639 s on 8 vCPUs (Intel Xeon).", "PBEsol single points in our DFT code, with a search for lower electronic states and Berry phases (96 atoms): 852 s on 8 vCPUs (Intel Xeon).", "LDA single points in our DFT code, with a search for lower electronic states and Berry phases (96 atoms): 1,215 s on 8 vCPUs (Intel Xeon)."]}